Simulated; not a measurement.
{"formula": "Ag2Ga2GeO6", "space_group": "C2/m", "property": "Seebeck coefficient against doping and temperature", "of": {"carriers": "holes"}, "method": {"name": "Boltzmann equation at a constant relaxation time, on r²SCAN's bands with spin–orbit coupling", "program": "The DFT code and BoltzTraP2 26.3.1", "known_error": "In our only tests with gaps over 1 eV in r²SCAN, on three oxides and TiCoSb, whose gaps reach 2.2 eV, it fell short of all 14 measured coefficients, typically by a third."}, "notes": ["BoltzTraP2 interpolated the bands from 261 k-points that symmetry leaves distinct, and misses further points near the edges by about 1 meV.", "Each mass is that of one parabolic band with as many holes and the same conductivity or Seebeck coefficient.", "The values without an axis are for grains of all orientations side by side. In so low a symmetry the axes are the conductivity's principal ones, which are found anew at each doping and temperature.", "While one sign of carrier conducts, the coefficient depends on how the relaxation time changes with energy, and not on its length. The second set of values has scattering in proportion to the density of states, which in doped crystals missed measurements by more, nearly always falling short, and sometimes had the wrong sign.", "The highest power factor is sought among the dopings of 10¹⁷ to 10²¹ per cm³ that give the coefficient the carriers' own sign, and leave the Fermi level within 0.5 eV of the gap.", "Doping only moves the Fermi level in the static crystal's bands, which is crude at 10²¹ per cm³. Phonon drag and polarons are left out, and whether the crystal can be so doped or so heated isn't calculated.", "The remaining notes are on the crystal's structure and ground state.", "r²SCAN puts Cu's and Ag's filled d levels too high, so such a compound's gap is typically 0.8 to 1.5 eV too narrow, and can close."], "caution": "Some of these results are doubtful; see the notes after them.", "structure": {"cell": {"a": 5.076, "b": 8.806, "c": 6.344, "beta": 101.43}, "sites": [["Ag", "4g", 0, 0.1659, 0], ["Ga", "4h", 0, 0.3377, 0.5], ["Ge", "2c", 0, 0, 0.5], ["O", "4i", 0.3538, 0, 0.6552], ["O", "8j", 0.1175, 0.1634, 0.3379]], "relaxed_in": "r²SCAN", "starting_structure": "a calculated one from the Alexandria database"}, "values": {"net_doping_per_cm3": [1e+18, 1e+19, 1e+20, 1e+21], "seebeck_coefficient_microvolt_per_K": {"300 K": [651, 453, 257, 81], "600 K": [720, 522, 324, 131], "900 K": [753, 558, 359, 163]}, "seebeck_coefficient_with_scattering_by_density_of_states_microvolt_per_K": {"300 K": [612, 415, 227, 78], "600 K": [704, 506, 310, 126], "900 K": [698, 546, 349, 156]}, "seebeck_coefficient_by_axis_microvolt_per_K": {"best conducting": {"300 K": [647, 449, 253, 79], "600 K": [717, 518, 321, 130], "900 K": [752, 556, 358, 162]}, "second": {"300 K": [655, 457, 262, 84], "600 K": [725, 527, 329, 136], "900 K": [759, 563, 365, 168]}, "third": {"300 K": [651, 453, 258, 79], "600 K": [718, 519, 321, 124], "900 K": [742, 550, 352, 153]}}, "conductivity_over_relaxation_time_1e18_per_ohm_m_s": {"300 K": [0.014, 0.14, 1.4, 13], "600 K": [0.013, 0.13, 1.3, 13], "900 K": [0.013, 0.13, 1.3, 12]}, "conductivity_over_relaxation_time_by_axis_1e18_per_ohm_m_s": {"best conducting": {"300 K": [0.018, 0.18, 1.8, 17], "600 K": [0.017, 0.17, 1.7, 16], "900 K": [0.016, 0.16, 1.6, 16]}, "second": {"300 K": [0.015, 0.15, 1.5, 15], "600 K": [0.015, 0.15, 1.5, 15], "900 K": [0.015, 0.15, 1.5, 15]}, "third": {"300 K": [0.0078, 0.078, 0.77, 7.5], "600 K": [0.0075, 0.075, 0.74, 7.1], "900 K": [0.0071, 0.071, 0.7, 6.7]}}, "undoped_seebeck_coefficient_microvolt_per_K": {"900 K": -543}, "undoped_seebeck_coefficient_with_scattering_by_density_of_states_microvolt_per_K": {"900 K": -799}, "undoped_seebeck_coefficient_by_axis_microvolt_per_K": {"best conducting": {"900 K": -713}, "second": {"900 K": -446}, "third": {"900 K": -414}}, "undoped_conductivity_over_relaxation_time_1e18_per_ohm_m_s": {"900 K": 0.0013}, "undoped_conductivity_over_relaxation_time_by_axis_1e18_per_ohm_m_s": {"best conducting": {"900 K": 0.0016}, "second": {"900 K": 0.0012}, "third": {"900 K": 0.0012}}, "undoped_carriers_of_each_sign_per_cm3": {"900 K": 1.7e+16}, "fermi_level_below_the_valence_band_top_eV": {"300 K": [-0.13, -0.07, -0.01, 0.1], "600 K": [-0.31, -0.2, -0.07, 0.09], "900 K": [-0.51, -0.33, -0.15, 0.07]}, "conductivity_mass_in_electron_masses": {"300 K": [2.1, 2.1, 2.1, 2.2], "600 K": [2.1, 2.1, 2.2, 2.2], "900 K": [2.2, 2.2, 2.2, 2.3]}, "seebeck_mass_in_electron_masses": {"300 K": [3.4, 3.4, 3.4, 2.8], "600 K": [2.9, 2.9, 2.9, 2.5], "900 K": [2.5, 2.5, 2.5, 2.3]}, "highest_power_factor_over_relaxation_time_1e10_W_per_m_K2_s": {"300 K": 12, "600 K": 23, "900 K": 33}, "doping_at_that_power_factor_per_cm3": {"300 K": 3e+20, "600 K": 6e+20, "900 K": 9e+20}, "seebeck_coefficient_at_that_power_factor_microvolt_per_K": {"300 K": 159, "600 K": 168, "900 K": 172}, "gap_of_these_bands_eV": 1.42}, "ground_state": {"method": "r²SCAN", "program": "dft", "energy_above_hull_meV_per_atom": 53, "magnetic_order": "none"}, "notes_on_the_results": {"notes": ["The bands have a gap of 1.42 eV, against a gap of 1.43 eV without spin–orbit coupling.", "Within 0.3 eV of their top, the valence bands have maxima at a point near k = (0.14, 0, −0.3) (2 valleys). Here k is in the reciprocal axes of the conventional cell. Valleys with a barrier of under 15 meV between them count as one.", "At 900 K and light doping, the undoped crystal's own electrons and holes shrink the second set's values, which then hang on the gap.", "The undoped values hang on the gap, and the coefficient above all on the assumption that electrons and holes have the same relaxation time. At 900 K they hold only for a perfect crystal, since a real one's defects can outnumber so few carriers. At 900 K the coefficient can be tens of μV/K off, since the sums count no state over 18 kT from the Fermi level. At 300 and 600 K the gap is too wide for the sums to give them."]}, "run_times": {"this_property": ["r²SCAN+SOC single point with band energies, 3 runs (11 atoms, 80 k-points): from 10 s (bands at 90 k-points) to 15 s (bands at 161 k-points) on 16 vCPUs (AMD EPYC), summing to 35 s.", "BoltzTraP2, band interpolation and Boltzmann transport (11 atoms, 3 bands, 261 irreducible k-points): 6 s on 4 vCPUs (AMD EPYC).", "BoltzTraP2, band interpolation and search for valleys (11 atoms, 3 bands, 261 irreducible k-points): 4 s on 4 vCPUs (AMD EPYC).", "Together these used 10 vCPU-minutes."]}}